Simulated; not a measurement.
{"formula": "ScCuSi", "space_group": "P-62m", "property": "vacancy", "of": {"defect": "Cu vacancy", "charge": 0}, "method": {"name": "r²SCAN supercell, relaxed in a fixed cell", "program": "dft", "known_error": "In 25 pure metals the vacancy's energy was 0.3 eV from the measured one on average and up to 1.1 eV off; no alloy or metallic compound was checked, and of magnetic compounds only two oxides, whose O vacancies were 0.3 and 0.9 eV too high."}, "notes": ["It is in a supercell of 54 atoms that repeats every 10.1 Å.", "In the compound the chemical potential of Cu is at most its element's, and wherever it is lower, the vacancy costs less by as much."], "structure": {"cell": {"a": 6.382, "c": 3.935}, "sites": [["Sc", "3f", 0.431, 0, 0], ["Cu", "3g", 0.758, 0, 0.5], ["Si", "1a", 0, 0, 0], ["Si", "2d", "1/3", "2/3", 0.5]], "relaxed_in": "r²SCAN", "starting_structure": "a calculated one from the Materials Project"}, "values": {"formation_energy_with_its_atom_put_in_its_element_eV": 1.77, "the_same_with_no_atom_moved_eV": 1.83, "element_as": "fcc Cu (space group Fm-3m)", "change_of_net_moment_muB": 0.0}, "ground_state": {"method": "r²SCAN", "program": "dft", "energy_above_hull_meV_per_atom": 0, "magnetic_order": "none"}, "notes_on_the_results": {"notes": ["Relaxing moves the nearest atoms: 4 Si by 0.03 Å outwards on average; 2 Cu by 0.01 Å inwards; 2 Sc by 0.09 Å inwards.", "A learned potential (PET-OMat) gave DFT its first guess, and found no other low minimum by pushing the atoms around this vacancy."]}, "run_times": {"this_property": ["The learned potential PET-OMat, relaxations of a supercell with a vacancy (53 atoms, 1 defect position): 21 s on 16 vCPUs (Intel Xeon).", "r²SCAN relaxation in a fixed cell, 2 runs (3×3×3 k-mesh, 4 steps): 38 s (53 atoms) and 45 s (54 atoms) on 16 vCPUs (AMD EPYC).", "r²SCAN single point, 4 runs (53 atoms): from 30 s (3×3×3 k-mesh) to 2.5 min (243 k-points) on 16 vCPUs (AMD EPYC), summing to 5.2 min.", "r²SCAN single point, 2 runs (9 atoms): 9 s (162 k-points) and 24 s (1,458 k-points) on 4 vCPUs (AMD EPYC).", "Together these used 1.9 vCPU-hours.", "Its runs, timed or not, include those on the perfect crystal, but not any shared ones behind its element's energy."]}}